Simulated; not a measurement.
{"formula": "Ce3NiPt2Pb2Sn", "space_group": "Amm2", "property": "plasma frequency and Fermi velocity", "method": {"name": "r²SCAN", "program": "The DFT code and BoltzTraP2 26.3.1", "known_error": "In our tests on 28 metals, its plasma frequencies missed the measured ones by 13% in the median and were mostly too high, most of all in the magnets Fe and FeSn, at 1.7 and 2.6 times the measured."}, "notes": ["BoltzTraP2 interpolated the bands from 443 irreducible k-points. The sums over the Fermi surface are at 300 K, without spin–orbit coupling. The plasma frequency is Drude's, unscreened. All electrons are taken to have one mean free path λ, which isn't calculated. Correlations that make electrons heavier are left out.", "These are the figures of the magnetic order that is given, and can change much with that order.", "Where Ce's 4f states lie at the Fermi level, their correlation can make the real velocity and plasma frequency far lower.", "The remaining notes are on the crystal's structure and ground state.", "r²SCAN leaves the 4f electron of trivalent Ce at the Fermi level, which can make an insulator a metal. A partly filled 4f shell has several states in r²SCAN, and a calculation can end in one that is up to 0.1 eV per atom above the lowest.", "r²SCAN can give a metal moments that are too large, or that the real one lacks, and can choose the wrong order."], "structure": {"cell": {"a": 4.064, "b": 13.418, "c": 7.704}, "sites": [["Ce", "2a", 0, 0, 0], ["Ce", "4d", 0, 0.2048, 0.3781], ["Ni", "2a", 0, 0, 0.5669], ["Pt", "4e", 0.5, 0.1629, 0.0936], ["Pb", "4e", 0.5, 0.1219, 0.7061], ["Sn", "2b", 0.5, 0, 0.3416]], "relaxed_in": "r²SCAN", "starting_structure": "a calculated one from the Open Quantum Materials Database"}, "values": {"plasma_frequency_eV": 2.19, "rms_fermi_velocity_1e5_m_per_s": 2.82, "resistivity_times_mean_free_path_1e-16_ohm_m2": 32.7, "lowest_plasma_frequency_eV": 1.71, "highest_plasma_frequency_eV": 2.79, "resistivity_times_mean_free_path_along_best_axis_1e-16_ohm_m2": 20.1, "resistivity_times_mean_free_path_along_worst_axis_1e-16_ohm_m2": 51.9, "spin_polarisation_of_current_percent": -6}, "ground_state": {"method": "r²SCAN", "program": "dft", "energy_above_hull_meV_per_atom": 0, "magnetic_order": "ferromagnetic"}, "notes_on_the_results": {"notes": ["The plasma frequency is 2.79 eV along a, 1.90 along b and 1.71 along c, with a root mean square of 2.19.", "The resistivity times λ is 20.1 × 10⁻¹⁶ Ω m² along a, 43.9 along b and 51.9 along c, with a harmonic mean of 32.7.", "The mean plasma frequency is 1.50 eV for the majority spin and 1.59 eV for the minority spin, which add in squares. In these sums the two spins have 0.37 and 0.17 states per eV and atom, with root-mean-square velocities of 2.33 and 3.70 × 10⁵ m/s. With one relaxation time, the current's spin polarisation is 6%, in favour of the minority spin."]}, "run_times": {"this_property": ["r²SCAN single point with band energies, 8 runs (9 atoms, 480 k-points, spin-polarised): from 2.8 min (bands at 70 k-points) to 7.5 min (bands at 175 k-points) on 16 vCPUs (AMD EPYC), summing to 38 min.", "BoltzTraP2, band interpolation and Boltzmann transport, 3 runs (9 atoms, 17 bands): from 6 s (175 irreducible k-points) to 7 s (70 irreducible k-points) on 4 vCPUs, summing to 19 s.", "Together these used 10 vCPU-hours."]}}